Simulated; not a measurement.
{"what": "The passage of one Ag atom through monolayer 1T-ZrS₂ with two S vacancies, one in each face and as close as they can be.", "series": ["Metals through monolayer 1T-ZrS₂ with two S vacancies, one in each face and as close as they can be (the metal changes)", "Ag through openings in monolayer 1T-ZrS₂ (the opening changes)", "Ag through sheets with two chalcogen vacancies, one in each face and as close as they can be (the sheet changes)"], "method": "Plane-wave PAW DFT in our DFT code, with a smooth cutoff about 420 eV, Gaussian smearing of 0.01 eV, a dipole correction and a search for lower electronic states at each minimum and top. Structures, and every value that names no other method, are from r²SCAN+rVV10 on Γ alone, at its own lattice constant. The values of HSE06+rVV10, rev-vdW-DF2, RPBE are single points at those structures, and not their own minima or saddles. HSE06's rVV10 has our DFT code's own fitted damping. RPBE has no dispersion. Each value under energies includes the change that r²SCAN+rVV10 gave on a Γ-centred 3×3 k-mesh. The periodic cell is neutral, with one guest, and the sheet free-standing, with no substrate, metal film or field. Energies are static, with no zero-point or thermal terms, and with collinear spin and no spin–orbit coupling.", "search": "The learned potential PET-MAD-S 1.6 proposed the structures: it dropped the atom on up to ten spots of each face (or of one, where they're alike) and put it at 16 random places in the sheet, all within 3.4 Å of the defect's middle, and relaxed 12 ways through, of which 1 had its minima relaxed in DFT. The minima and tops given here were then relaxed in r²SCAN+rVV10, with every atom free and the cell fixed, the tops by a climbing elastic band. The atom was also dropped into the widest channel in r²SCAN+rVV10 itself. The path is the lowest over all those hops, which may be joined through copies by symmetry. Hops that looked far lower than the highest weren't climbed. No path was tried on which the atom stays behind in place of one of the sheet's, so a lower route may exist.", "lab_check": "The barriers are unchecked, as we found no measured one for a metal's passage through a known opening. Against related measurements, mostly on supported sheets or bulk crystals, r²SCAN+rVV10 missed two of our marks. Taking a top under the free atom's energy plus 0.3 eV as passable, it gave 4 of 5 reported outcomes (3 of them inferred with DFT's help), but not the only one that was blocked, Au at bilayer silica. For K on graphene it gave a binding 46% (0.46 eV) stronger, and a height just over 7% lower, than those on graphite, against marks of 25% and 7%. It met our marks on 6 bond lengths in graphene's holes (1.2% off on average; 4 are EXAFS fits of N-doped carbon powders) and on adatoms' sites and magnetism (5 of 6 right, but not Co's site).", "known_errors": "The search can miss a lower path or minimum. A second one, with other random starts and twice the effort, moved 5 of 58 random cases' barriers by over 0.1 eV: one down by 0.4 eV (53%), and four up by 8 to 14%. Another learned potential led DFT to a barrier over 0.1 eV lower in 2 of 27 (by 4 to 5%), and to such a deeper minimum in 1 of 28 (by 7% of its binding). Cells about twice as large moved 10 barriers by 0.05 eV on average (1.5% of their mean, but 45% of the smallest), and their binding energies by up to 7%, though the cases that depend most on the k-mesh weren't among them. In 4 cases VASP, on the same structures, differed by up to 0.02 eV in the barrier (at most 8%) and up to 0.13 eV in the binding energy (29% of that one).", "definitions": "A minimum counts if the guest has pulled none of the sheet's atoms from its place and lies within 4.2 Å of the defect's axis, or else only where no other was found. A landing is the lowest such one that an atom dropped from that side relaxed into, which can lie within the sheet, or at which the proposed paths stopped at over 1.9 Å from the middle on that side, if the way from there has the same top. A barrier is the path's top over that landing, so it leaves out the energy to get away again afterwards. The binding energy is the free atom's and the empty sheet's, less that of the deepest minimum that counts, which needn't lie on the path. A height is over the sheet's middle plane, as that lies about the atom. The solid metal is fcc Ag.", "empty_sheet": {"cell": "Zr16S30", "unstrained_lattice_constant_A": 3.678, "faces_are_alike": true, "widest_straight_channel_radius_to_the_nuclei_A": 2.24, "cell_moment_muB": {"r²SCAN+rVV10": 2.0, "HSE06+rVV10": 2.0, "rev-vdW-DF2": 2.0, "RPBE": 2.0}, "about_the_moments": "On the finer k-mesh r²SCAN+rVV10 gives the cell 2.22 μB, so these moments, and the splitting of any levels, come partly from the coarser one.", "highest_filled_and_lowest_empty_level_from_the_upper_vacuum_eV": {"r²SCAN+rVV10": [-5.22, -5.12], "HSE06+rVV10": [-5.25, -4.98]}, "about": "This is the lowest form that was found from starts near the plain cut. One whose atoms have hopped to other sites could be lower.", "largest_move_as_the_opening_relaxed_A": 0.41}, "free_atom_moment_muB": {"r²SCAN+rVV10": 1.0, "HSE06+rVV10": 1.0, "rev-vdW-DF2": 1.0, "RPBE": 1.0}, "energies": {"barrier_from_above_eV": {"r²SCAN+rVV10": 1.36, "HSE06+rVV10": 1.35, "rev-vdW-DF2": 1.3, "RPBE": 1.55}, "binding_energy_eV": {"r²SCAN+rVV10": 2.94, "HSE06+rVV10": 2.78, "rev-vdW-DF2": 2.76, "RPBE": 2.0}, "top_over_the_free_atom_eV": {"r²SCAN+rVV10": -1.58, "HSE06+rVV10": -1.43, "rev-vdW-DF2": -1.47, "RPBE": -0.45}, "deepest_minimum_over_the_solid_metal_eV": {"r²SCAN+rVV10": 0.22}, "top_over_the_solid_metal_eV": {"r²SCAN+rVV10": 1.59}, "deepest_minimum_over_an_adatom_on_the_perfect_sheet_eV": {"r²SCAN+rVV10": -1.21, "HSE06+rVV10": -1.22, "rev-vdW-DF2": -1.28, "RPBE": -1.13}, "top_over_an_adatom_on_the_perfect_sheet_eV": {"r²SCAN+rVV10": 0.15, "HSE06+rVV10": 0.13, "rev-vdW-DF2": 0.02, "RPBE": 0.43}}, "agreement": {"barrier_from_above": "The 4 functionals span 0.25 eV (18% of r²SCAN+rVV10's value), and agree on the sign.", "binding_energy": "The 4 functionals span 0.94 eV (32% of r²SCAN+rVV10's value), and agree on the sign.", "top_over_the_free_atom": "The 4 functionals span 1.13 eV (72% of r²SCAN+rVV10's value), and agree on the sign."}, "rates": {"about": "log₁₀ of the passages a second of an atom at the upper landing, by Arrhenius's law with an assumed, and not calculated, attempt frequency of 10¹³ per second. It leaves out getting away on the far side, and the atom's leaving by easier ways.", "at_100_C": {"r²SCAN+rVV10": -5.4, "HSE06+rVV10": -5.2, "rev-vdW-DF2": -4.6, "RPBE": -7.9, "spread_in_decades": 3.4}, "at_400_C": {"r²SCAN+rVV10": 2.8, "HSE06+rVV10": 2.9, "rev-vdW-DF2": 3.3, "RPBE": 1.4, "spread_in_decades": 1.9}}, "landing_from_above": {"height_A": 1.72, "nearest_neighbours_A": {"Zr": [2.9, 2.9, 2.99]}, "guest_hirshfeld_moment_muB": 0.01, "guest_bader_charge_e": -0.41, "largest_move_of_a_sheet_atom_A": 0.2, "cell_moment_muB": {"r²SCAN+rVV10": 1.0, "HSE06+rVV10": 1.0, "rev-vdW-DF2": 1.0, "RPBE": 1.0}, "highest_filled_and_lowest_empty_level_from_the_upper_vacuum_eV": {"r²SCAN+rVV10": [-5.1, -4.99], "HSE06+rVV10": [-5.13, -4.84]}}, "top_of_the_path": {"height_A": 0.09, "nearest_neighbours_A": {"Zr": [2.62, 2.62, 2.8], "S": [2.65, 2.65]}, "guest_hirshfeld_moment_muB": 0.01, "guest_bader_charge_e": -0.43, "largest_move_of_a_sheet_atom_A": 0.33, "cell_moment_muB": {"r²SCAN+rVV10": 1.0, "HSE06+rVV10": 1.0, "rev-vdW-DF2": 1.0, "RPBE": 1.0}, "highest_filled_and_lowest_empty_level_from_the_upper_vacuum_eV": {"r²SCAN+rVV10": [-5.35, -5.19], "HSE06+rVV10": [-5.39, -5.04]}, "energy_of_bending_the_sheet_alone_eV": 0.47}, "path": {"about": "From above to below, in r²SCAN+rVV10, without the finer mesh. Energies count from the landing from above, and the images' include the smearing's entropy.", "steps": [{"minimum_eV": 0.0, "height_A": 1.72, "nearest_neighbours_A": {"Zr": [2.9, 2.9, 2.99]}}, {"hop": "climbed", "top_eV": 1.4, "images_height_A": [1.72, 1.36, 0.7, 0.09, -0.62, -1.27, -1.55, -1.72], "images_eV": [0.0, 0.2, 1.0, 1.4, 0.98, 0.38, 0.11, 0.0], "images_cell_moment_muB": [1.0, 1.0, 1.0, 1.0, 1.0, 1.0, 1.0, 1.0]}, {"minimum_eV": 0.0, "height_A": -1.72, "nearest_neighbours_A": {"Zr": [2.9, 2.9, 2.99]}}], "crosses_this_far_from_the_axis_A": 0.8}, "structures": {"about": "Cartesian positions in Å, from r²SCAN+rVV10, of the guest and of 24 of the sheet's atoms about its way.", "cell": [[14.714, 0.0, 0.0], [-7.357, 12.742, 0.0], [0.0, 0.0, 17.0]], "empty": ["Zr -1.08 1.88 0.00", "Zr -2.81 4.87 0.00", "S -0.90 3.76 1.49", "S -2.80 2.66 -1.49", "Zr 2.81 -4.87 0.00", "Zr 1.08 -1.88 0.00", "S 2.80 -2.66 1.49", "S 0.90 -3.76 -1.49", "Zr 3.03 1.75 -0.27", "S 4.54 0.57 1.35", "S 2.62 -0.50 -1.39", "Zr 0.93 4.80 -0.05", "S 2.76 3.65 1.35", "S 0.88 2.52 -1.39", "Zr 4.62 -1.59 -0.05", "S 4.58 -3.71 -1.49", "S 4.75 2.74 -1.58", "Zr -4.62 1.59 0.05", "S -2.62 0.50 1.38", "S -4.54 -0.57 -1.35", "Zr -0.93 -4.80 0.05", "Zr -3.03 -1.75 0.27", "S -0.88 -2.52 1.39", "S -2.76 -3.65 -1.35"], "landing_from_above": ["Ag 0.85 0.48 1.70", "Zr -1.02 1.95 0.03", "Zr -2.82 4.87 -0.02", "S -0.90 3.81 1.52", "S -2.81 2.67 -1.47", "Zr 2.81 -4.88 -0.03", "Zr 1.18 -1.86 0.02", "S 2.85 -2.68 1.51", "S 0.91 -3.77 -1.48", "Zr 2.87 1.66 -0.17", "S 4.54 0.53 1.39", "S 2.69 -0.54 -1.45", "Zr 0.94 4.84 -0.07", "S 2.73 3.66 1.39", "S 0.87 2.60 -1.45", "Zr 4.66 -1.60 -0.07", "S 4.59 -3.73 -1.50", "S 4.67 2.70 -1.49", "Zr -4.62 1.60 0.03", "S -2.59 0.51 1.35", "S -4.53 -0.56 -1.35", "Zr -0.92 -4.80 0.03", "Zr -3.04 -1.76 0.26", "S -0.85 -2.49 1.34", "S -2.76 -3.64 -1.35"], "top_of_the_path": ["Ag 0.67 0.39 0.10", "Zr -1.30 2.11 0.10", "Zr -2.86 4.95 0.00", "S -0.95 3.95 1.59", "S -2.92 2.75 -1.54", "Zr 2.85 -4.95 0.00", "Zr 1.17 -2.18 0.10", "S 2.95 -2.80 1.59", "S 0.92 -3.90 -1.54", "Zr 3.06 1.77 -0.33", "S 4.54 0.60 1.32", "S 2.66 -0.62 -1.33", "Zr 0.92 4.84 0.03", "S 2.79 3.63 1.32", "S 0.79 2.61 -1.33", "Zr 4.65 -1.63 0.03", "S 4.61 -3.71 -1.46", "S 4.77 2.76 -1.65", "Zr -4.67 1.61 0.01", "S -2.72 0.56 1.42", "S -4.50 -0.57 -1.36", "Zr -0.94 -4.85 0.01", "Zr -2.96 -1.71 0.29", "S -0.88 -2.64 1.42", "S -2.75 -3.61 -1.36"]}, "run_times": ["relaxation with r²SCAN+rVV10 in our DFT code (3 atoms): 7 s on 8 vCPUs (AMD EPYC).", "starting structures, relaxed by the learned potential PET-MAD-S 1.6 (46 atoms): 48 s on 4 vCPUs (AMD EPYC).", "r²SCAN+rVV10 relaxations in our DFT code, with searches for lower electronic states, 19 runs (46 to 47 atoms): 164 to 474 s each on 16 vCPUs (AMD EPYC).", "a search for resting places and paths, by the learned potential PET-MAD-S 1.6 (47 atoms): 183 s on 8 vCPUs (Intel Xeon).", "r²SCAN+rVV10 climbing elastic band in our DFT code, with a search for lower electronic states at its top (47 atoms): 498 s on 16 vCPUs (AMD EPYC).", "single points in our DFT code, with searches for lower electronic states, by r²SCAN+rVV10, rev-vdW-DF2, RPBE, 4 runs (1 to 47 atoms): 34 to 610 s each on 16 vCPUs (AMD EPYC).", "HSE06+rVV10 single point in our DFT code, started from r²SCAN+rVV10's, with searches for lower electronic states, 4 runs (1 to 47 atoms): 17 to 52 s each on one H200.", "single points in our DFT code, with searches for lower electronic states, by r²SCAN+rVV10 (46 atoms): 188 s on 16 vCPUs (AMD EPYC).", "r²SCAN+rVV10 relaxation of the solid metal in our DFT code (1 atoms): 7 s on 8 vCPUs (AMD EPYC)."]}